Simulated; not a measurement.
{"formula": "Sc4Cr2Ga3C3", "space_group": "C2/c", "property": "Bader charges", "method": {"name": "r²SCAN, with Bader's analysis of the density", "program": "our DFT code", "known_error": "In our tests on over 100 crystals, our DFT code's and VASP's mean charges of an element differed by 0.01 e in the median, and by about 0.3 e at most, in perchlorates, where our DFT code's match a calculation with all the electrons."}, "notes": ["A Bader charge is not an oxidation state: in a salt it's usually smaller, and in an alloy it also counts how the atoms share the space.", "Our own script averages the atoms' charges, and gives any maximum of the density on a bond between two like atoms of a non-metal or metalloid to those atoms.", "Electrons between the atoms, as in an electride, count as an atom's unless the density has a maximum there.", "The remaining notes are on the crystal's structure and ground state.", "r²SCAN puts the magnetic metals Cr, Fe and Co too low in energy beside many of their compounds, so one that has been made can seem unstable, most of all where that element is among its competing phases.", "r²SCAN can give a metal moments that are too large, or that the real one lacks, and can choose the wrong order."], "structure": {"cell": {"a": 9.511, "b": 5.542, "c": 13.548, "beta": 104.1}, "sites": [["Sc", "8f", 0.1158, 0.0728, 0.0973], ["Sc", "8f", 0.2116, 0.0906, 0.403], ["Cr", "8f", 0.064, 0.4111, 0.9289], ["Ga", "4e", 0, 0.848, 0.25], ["Ga", "8f", 0.1337, 0.4495, 0.2475], ["C", "4c", 0.25, 0.25, 0], ["C", "8f", 0.0768, 0.2688, 0.5]], "relaxed_in": "r²SCAN", "starting_structure": "a calculated one from the Open Quantum Materials Database"}, "values": {"mean_charges_e": {"Sc": 1.6, "Cr": 0.96, "Ga": -0.91, "C": -1.87}, "mean_basin_volumes_Å3": {"Sc": 10.4, "Cr": 10.8, "Ga": 22.7, "C": 13.9}}, "ground_state": {"method": "r²SCAN", "program": "our DFT code", "energy_above_hull_meV_per_atom": 44, "magnetic_order": "antiferromagnetic"}, "run_times": {"this_property": ["Our DFT code, r²SCAN single point with Bader charges (48 atoms, 144 k-points, spin-polarised): 8.5 min on 16 vCPUs (AMD EPYC)."]}}